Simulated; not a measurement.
{"formula": "AgCo(SeO4)2", "space_group": "C2/m", "property": "magnetic ordering temperature, exchange couplings and magnons", "method": {"name": "r²SCAN+U (U = 2.3 eV on Co) fit to collinear orders' energies, with a classical Monte Carlo", "program": "The DFT code and UppASD 6.0.2", "known_error": "On oxides and fluorides with a U it was mostly too low, and came within a quarter of the measured ordering temperature for 7 of 9 in our first test but only 1 of 11 in a second, where it gave 0.1 to 2 times the measured one, and it was far too high for a ferromagnetic iodide."}, "notes": ["The couplings are from the energies of collinear orders, with the relaxed crystal held. 19 runs were made, in cells of up to 24 atoms. The k-meshes have 60 to 128 points.", "The magnons are from linear spin-wave theory without anisotropy.", "The Curie–Weiss temperature is much rougher than an ordering temperature, and can have the wrong sign where couplings compete.", "A coupling's neighbours are the number of such pairs that an atom of its first site has, on average.", "With a U the couplings and magnons may still be too strong. Classical spins order too low, which can hide that in the temperature.", "The remaining notes are on the crystal's structure and ground state.", "r²SCAN+U can choose the wrong magnetic order, or give one to a crystal that really has none."], "caution": "The crystal's structure or ground state is in some doubt; see the notes after the results.", "values": {"neel_temperature_K": 91, "mean_field_temperature_K": 145, "curie_weiss_temperature_K": -54, "model_keeps_the_order": true, "magnon_bandwidth_meV": 105, "fastest_magnon_speed_km_per_s": 19, "slowest_magnon_speed_km_per_s": 2.9, "mean_spins_with_what_they_induce_μB": {"Ag": 1.0, "Co": 3.0}, "chief_couplings": [{"pair": "Ag–Co", "distance_Å": 3.5, "neighbours": 2, "spins": "parallel", "J_meV": 8.0}, {"pair": "Ag–Co", "distance_Å": 5.98, "neighbours": 4, "spins": "opposed", "J_meV": -6.9}, {"pair": "Ag–Co", "distance_Å": 6.54, "neighbours": 4, "spins": "parallel", "J_meV": 0.34}, {"pair": "Ag–Ag", "distance_Å": 4.96, "neighbours": 4, "spins": "opposed", "J_meV": -1.2}, {"pair": "Ag–Ag", "distance_Å": 5.52, "neighbours": 2, "spins": "parallel", "J_meV": -4.3}, {"pair": "Co–Co", "distance_Å": 4.96, "neighbours": 4, "spins": "opposed", "J_meV": 0.6}, {"pair": "Co–Co", "distance_Å": 5.52, "neighbours": 2, "spins": "parallel", "J_meV": -3.6}, {"pair": "Co–Co", "distance_Å": 7.0, "neighbours": 2, "spins": "parallel", "J_meV": -1.2}]}, "structure": {"cell": {"a": 8.235, "b": 5.525, "c": 7.002, "beta": 92.13}, "sites": [["Ag", "2a", 0, 0, 0], ["Co", "2c", 0, 0, 0.5], ["Se", "4i", 0.3514, 0, 0.2698], ["O", "4i", 0.2392, 0, 0.4572], ["O", "4i", 0.2542, 0, 0.0595], ["O", "8j", 0.0306, 0.2556, 0.7232]], "relaxed_in": "r²SCAN+U (U = 2.3 eV on Co)", "starting_structure": "a calculated one, made by putting other elements into a structure from the Materials Project or the Crystallography Open Database and relaxing it with the learned potential PET-OMat"}, "ground_state": {"method": "r²SCAN+U", "program": "dft", "energy_above_hull_meV_per_atom": 4, "magnetic_order": "antiferromagnetic"}, "notes_on_the_results": {"notes": ["They are fitted to E = −Σ J e·e over pairs of unit vectors, so a positive J favours parallel spins. There are 9 couplings, out to 7.0 Å, which take in those of longer bonds. Of the couplings, 1 is too small to tell from none, and taken as none. The fit has no separate term for one bond within that reach. The fit misses the energies by 0.35 meV per spin, where those energies span 45 meV per spin. With only 7 of the couplings it misses by 0.60, so the others may be standing in for something else, and the results are rough. Divalent silver is like divalent copper, for which KCuF₃ came out over four times too warm, and it has hardly been tested here.", "All of one atom's couplings add up to: Ag +41.5, Co +32.9 meV. In such a sum each counts as positive where it favours this order. In the model, parallel spins lie 29 meV per spin above this order, with the structure held.", "In the model this order is stable against every small turn, so no spiral, canting or other order lies lower.", "With the same couplings, quantum spins that all had one S would have mean-field and Curie–Weiss temperatures (S + 1)/S times as large as these classical ones. But the model's moments differ in size, and if the real spins do too, no such factor holds.", "The remaining notes are on the crystal's structure and ground state.", "The crystal has moments on Ag, which has no U, and in our tests on such compounds the gap in r²SCAN+U was typically a third of HSE06's."]}, "run_times": {"this_property": ["r²SCAN+U single point, 17 runs (24 atoms, spin-polarised): from 14 s (72 k-points) to 73 s (60 k-points) on 16 vCPUs (AMD EPYC), summing to 7.7 min.", "r²SCAN+U single point, 2 runs (12 atoms, 128 k-points, spin-polarised): 37 s each on 4 vCPUs (AMD EPYC).", "UppASD, classical Heisenberg Monte Carlo temperature scan with the model's ground state and spin waves (4 spins and 34 couplings per cell, supercells of some thousands of spins): 18 s on 16 vCPUs (AMD EPYC).", "Together these used 2.2 vCPU-hours."]}}